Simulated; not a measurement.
{"formula": "K2TiSi3O9·H2O", "space_group": "P2_12_12_1", "property": "electric field gradients and quadrupole couplings", "method": {"name": "r²SCAN", "program": "dft", "known_error": "In our tests on 74 crystals, 83 quadrupole couplings of various elements lay typically 10% from the measured ones, and within 25% four times in five, though small ones can be far off."}, "notes": ["The gradients are for atoms at rest. Vzz is the tensor's principal value of largest size. A coupling is the size of eQVzz/h, for the isotope's tabulated quadrupole moment Q (Stone, IAEA, INDC(NDS)-0833, 2021). A site's number counts its element's sites in the structure's order.", "Our tests had no ²H. Where water or a CH₃, NH₃ or NH₄ group turns, a measured coupling is an average, and can be far smaller.", "The remaining notes are on the crystal's structure and ground state.", "In a wide-gap oxide of Ti, V, Nb, Ta, Mo or W, the gap in r²SCAN is typically 0 to 15% below the measured edge of absorption, by our tests."], "caution": "Some of these results are doubtful; see the notes after them.", "structure": {"cell": {"a": 7.14, "b": 9.902, "c": 12.958}, "sites": [["K", "4a", 0.1397, 0.2103, 0.3669], ["K", "4a", 0.2032, 0.066, 0.0784], ["Ti", "4a", 0.2393, 0.5452, 0.2897], ["H", "4a", 0.0314, 0.1527, 0.6195], ["H", "4a", 0.1677, 0.2711, 0.5966], ["Si", "4a", 0.0035, 0.1812, 0.827], ["Si", "4a", 0.0848, 0.859, 0.3329], ["Si", "4a", 0.2298, 0.4632, 0.0468], ["O", "4a", 0.0072, 0.4419, 0.261], ["O", "4a", 0.0157, 0.4036, 0.058], ["O", "4a", 0.0494, 0.3388, 0.8108], ["O", "4a", 0.0727, 0.699, 0.3128], ["O", "4a", 0.1053, 0.6175, 0.7703], ["O", "4a", 0.1256, 0.183, 0.5695], ["O", "4a", 0.1292, 0.6649, 0.5708], ["O", "4a", 0.1963, 0.096, 0.8508], ["O", "4a", 0.2255, 0.4841, 0.4328], ["O", "4a", 0.245, 0.4245, 0.6368]], "relaxed_in": "r²SCAN", "starting_structure": "a measured one from the Crystallography Open Database"}, "values": {"sites": {"K1": {"Vzz_1e21_V_per_m2": 2.37, "asymmetry": 0.94, "isotope": "39K", "quadrupole_coupling_size_MHz": 3.45, "highest_NQR_line_MHz": 1.97}, "K2": {"Vzz_1e21_V_per_m2": 2.3, "asymmetry": 0.71, "isotope": "39K", "quadrupole_coupling_size_MHz": 3.36, "highest_NQR_line_MHz": 1.81}, "Ti": {"Vzz_1e21_V_per_m2": -1.19, "asymmetry": 0.8, "Vzz_axis": "at 16° to its shortest bond (to O)", "isotope": "49Ti", "quadrupole_coupling_size_MHz": 7.11, "highest_NQR_line_MHz": 1.42}, "H1": {"Vzz_1e21_V_per_m2": 3.38, "asymmetry": 0.12, "isotope": "2H", "quadrupole_coupling_size_MHz": 0.234, "highest_NQR_line_MHz": 0.182}, "H2": {"Vzz_1e21_V_per_m2": 3.12, "asymmetry": 0.14, "isotope": "2H", "quadrupole_coupling_size_MHz": 0.216, "highest_NQR_line_MHz": 0.169}, "Si1": {"Vzz_1e21_V_per_m2": -2.04, "asymmetry": 0.55}, "Si2": {"Vzz_1e21_V_per_m2": -2.18, "asymmetry": 0.88}, "Si3": {"Vzz_1e21_V_per_m2": -2.75, "asymmetry": 0.31}, "O1": {"Vzz_1e21_V_per_m2": 5.21, "asymmetry": 0.21, "isotope": "17O", "quadrupole_coupling_size_MHz": 3.23, "highest_NQR_line_MHz": 0.959}, "O2": {"Vzz_1e21_V_per_m2": 7.45, "asymmetry": 0.41, "isotope": "17O", "quadrupole_coupling_size_MHz": 4.61, "highest_NQR_line_MHz": 1.34}, "O3": {"Vzz_1e21_V_per_m2": 4.93, "asymmetry": 0.29, "isotope": "17O", "quadrupole_coupling_size_MHz": 3.05, "highest_NQR_line_MHz": 0.901}, "O4": {"Vzz_1e21_V_per_m2": 5.17, "asymmetry": 0.14, "isotope": "17O", "quadrupole_coupling_size_MHz": 3.2, "highest_NQR_line_MHz": 0.957}, "O5": {"Vzz_1e21_V_per_m2": 4.86, "asymmetry": 0.25, "isotope": "17O", "quadrupole_coupling_size_MHz": 3.01, "highest_NQR_line_MHz": 0.891}, "O6": {"Vzz_1e21_V_per_m2": -12.5, "asymmetry": 0.86, "isotope": "17O", "quadrupole_coupling_size_MHz": 7.73, "highest_NQR_line_MHz": 2.09}, "O7": {"Vzz_1e21_V_per_m2": 7.13, "asymmetry": 0.36, "isotope": "17O", "quadrupole_coupling_size_MHz": 4.41, "highest_NQR_line_MHz": 1.29}, "O8": {"Vzz_1e21_V_per_m2": 7.1, "asymmetry": 0.47, "isotope": "17O", "quadrupole_coupling_size_MHz": 4.39, "highest_NQR_line_MHz": 1.27}, "O9": {"Vzz_1e21_V_per_m2": 5.69, "asymmetry": 0.3, "isotope": "17O", "quadrupole_coupling_size_MHz": 3.52, "highest_NQR_line_MHz": 1.04}, "O10": {"Vzz_1e21_V_per_m2": 4.92, "asymmetry": 0.72, "isotope": "17O", "quadrupole_coupling_size_MHz": 3.04, "highest_NQR_line_MHz": 0.844}}}, "ground_state": {"method": "r²SCAN", "program": "dft", "energy_above_hull_meV_per_atom": 0, "magnetic_order": "none"}, "notes_on_the_results": {"notes": ["Where the asymmetry is near 1, Vzz's sign and axis say little."]}, "run_times": {"this_property": ["r²SCAN single point with electric field gradients (72 atoms, 54 k-points): 46 s on 16 vCPUs (AMD EPYC)."]}}